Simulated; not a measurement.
{"molecule": "Rh(dmae)2", "what": "How bis(2-dimethylaminoethoxo)rhodium ionises, takes up an electron and breaks into ions, in the gas", "formula": "C8H20N2O2Rh", "ligands": {"dmae": "2-dimethylaminoethoxo"}, "about": "Each species is calculated as one molecule in vacuum, in its lowest form found. Molecules are chosen to fill series, and some have never been made.", "series": ["The ions of M(dmae)2, in the gas", "The ions of RhX2, in the gas", "Ions by the loss of dmae from M(dmae)2, in the gas", "Ions by the loss of X from RhX2, in the gas"], "method": {"program": "PySCF 2.15.1, with density fitting. Our own code converges most of its orbitals, by direct minimisation, moves the atoms, and does some of its sums in a faster order.", "structures": "Relaxed in ωB97X-D3(BJ) and def2-TZVP (def2-SVP on C and H past 12 atoms), with core potentials beyond Kr, and with diffuse s and p functions for an anion. Differences of its forces gave the harmonic vibrations. Hirshfeld's charges and spins rest on spherical, spin-restricted Hartree–Fock atoms in their ground configurations, with fractional fillings.", "search": "A neutral's shapes, conformers and spins were searched with the learned potential OrbMol-v2, and then with DFT. Each ion was relaxed in its likely spins, first in def2-SVP, from the neutral's structure, from forms that the potential proposed and, with up to 8 atoms, from stretched and bent ones. It's the lowest form that any start reached, even if its bonds changed. Other isomers weren't searched for, and may lie lower. dmae⁺ was also given a start with a hydrogen moved on to its N. For dmae⁺, a low form with other bonds that the search had passed over was then tried in ωB97M-V. Whatever its spin, such a further form is given only if, with the shared terms, it's over 0.05 eV below the first in ωB97M-V, and below it in another functional too.", "energies": "Differences of single points on those structures, with all electrons and scalar relativity (X2C), in x2c-TZVPPall with diffuse s, p and d functions (on H, x2c-TZVPall with a diffuse s). Each electronic state is the lowest found in ωB97X-D3(BJ), and the other methods start from it. Open shells are unrestricted, and so is a singlet where that was found to lower it. The main method is ωB97M-V, whose VV10 term is added after convergence, and B2GP-PLYP is a double hybrid. Each species has the spin that is lowest in ωB97M-V, unless all three other functionals put another lower. PBE0, and r²SCAN more so, tend to spread a hole or an extra electron too widely, which makes such ions too stable. An anion counts only if it holds its electron, in ωB97M-V and at its own structure, since the energy of one that doesn't depends on the basis.", "shared_terms": "Every method's value includes the same spin–orbit shift, from two-component X2C with Boettger's screening, in a split-valence basis, with 30% exact and 70% non-collinear Slater exchange, whose spin part is scaled where a transition metal's spin would otherwise change. In tests that scaling itself lowered a state by up to 0.14 eV (2% of an ionisation energy), and which states had it isn't recorded. The shift can also miss much of a degenerate level's lowering, which matters most in small radicals of heavy metals. Adiabatic values and thresholds are for 0 K, with the same unscaled zero-point energies. Vertical ones have none. An affinity is positive where the anion lies below the neutral.", "neutrals_whose_search_was_refined_in_PBE0-D3(BJ)_in_dft": ["dmae"]}, "checks_against_measurements": ["On 24 measured vertical ionisation energies of transition metals' compounds (d⁰ and d¹⁰ halides and oxides, metallocenes and two carbonyls), ωB97M-V is off by a mean of 0.22 eV (2.3%), which passes the limit of 5% that was set beforehand, as do its trends. It had no case like this one, so this counts as unchecked.", "On 23 measured adiabatic ionisation energies of transition metals' compounds (small oxides, carbonyls, Cp compounds and three monofluorides), ωB97M-V is off by a mean of 0.22 eV (2.9%), which passes the limit of 5% that was set beforehand, as do its trends. It had no case like this one, so this counts as unchecked.", "On 36 measured adiabatic electron affinities of transition metals' compounds (mostly oxides and carbonyls, with only two halides), ωB97M-V is off by a mean of 0.20 eV (9.8%), which passes the limit of 12% that was set beforehand, as do its trends. It had no case like this one, so this counts as unchecked.", "On 14 measured vertical detachment energies (two thirds of them of metal halides' closed-shell anions), ωB97M-V is off by a mean of 0.13 eV (2.7%), but that is too few to judge. It gave no value for 1 more. Its mean signed error is -2.0%, and its largest is 0.22 eV. Its differences between related molecules are 17% off, and 5 of the 5 that are clearly not zero have the right sign. The other methods' mean errors are PBE0-D3(BJ) 11.1% on 14, r²SCAN-D4 15.0% on 14, B2GP-PLYP-D3(BJ) 5.4% on 14, CCSD(T) 1.2% on 14.", "On 16 measured thresholds of dissociative ionisation (of halomethanes, three hydrides and three carbonyls), ωB97M-V is off by a mean of 0.25 eV (2.1%), which passes the limit of 3% that was set beforehand, as do its trends. It had no case like this one, so this counts as unchecked.", "Vertical affinities and the other thresholds have no check of their own."], "check_of_the_search": "120 of these molecules, of up to 25 atoms, were drawn at random and calculated again from other starts, with twice the search. Of 63 main-group ones, 59 kept their ionisation energies and adiabatic affinity within 0.05 eV (about 0.5% of an ionisation energy), and in 1 a value changed by over 0.2 eV or only one search found the ion. Of 57 with a transition metal, 54 kept their ionisation energies and adiabatic affinity within 0.05 eV (about 0.5% of an ionisation energy), and in none a value changed by over 0.2 eV or only one search found the ion.", "check_in_a_second_code": "Psi4 1.11 repeated ωB97M-V's single points for 56 small molecules drawn at random, from its own first guess and with no search for the electronic state. Of 99 adiabatic ionisation energies and affinities, 88 agree within 0.02 eV (about 0.2% of an ionisation energy, or 1% of an affinity), and 9 differ by over 0.1 eV. In 8 of those Psi4's total energies are the higher, as they would be if it stopped in a higher state. The median difference is 0.3 meV. ", "doubts": ["Some of these results are doubtful; see the notes after them."], "ionisation": {"vertical_ionisation_energy": {"eV": {"ωB97M-V": 6.72, "PBE0-D3(BJ)": 6.39, "r²SCAN-D4": 6.23, "B2GP-PLYP-D3(BJ)": 6.51}, "agreement": "They agree on its sign, and span 0.49 eV (7% of ωB97M-V's).", "of_which_eV": {"spin–orbit": -0.02}}, "adiabatic_ionisation_energy": {"eV": {"ωB97M-V": 6.48, "PBE0-D3(BJ)": 6.3, "r²SCAN-D4": 6.13, "B2GP-PLYP-D3(BJ)": 6.16}, "agreement": "They agree on its sign, and span 0.35 eV (5% of ωB97M-V's).", "of_which_eV": {"zero-point": 0.07, "spin–orbit": -0.02}}, "the_ion's_relaxation_from_the_neutral's_structure_in_ωB97M-V_eV": -0.32, "the_orbital_that_is_emptied_in_ωB97M-V": {"percent_on": {"Rh 4d": 74, "Rh 5s": 11, "O 2p": 8}, "rms_radius_Å": 1.4, "without_that_electron_it_is_a": "triplet"}}, "attachment": {"adiabatic_electron_affinity": {"eV": {"ωB97M-V": 0.38, "PBE0-D3(BJ)": 0.26, "r²SCAN-D4": 0.24, "B2GP-PLYP-D3(BJ)": 0.41}, "agreement": "They agree on its sign, and span 0.17 eV (45% of ωB97M-V's).", "of_which_eV": {"zero-point": 0.13, "spin–orbit": -0.01}}, "anion's_vertical_detachment_energy": {"eV": {"ωB97M-V": 0.65, "PBE0-D3(BJ)": 0.53, "r²SCAN-D4": 0.49, "B2GP-PLYP-D3(BJ)": 0.73}, "agreement": "They agree on its sign, and span 0.24 eV (37% of ωB97M-V's).", "of_which_eV": {"spin–orbit": -0.03}}, "the_extra_electron's_orbital_in_the_relaxed_anion_in_ωB97M-V": {"percent_on": {"Rh 4d": 84, "O 2p": 13}, "rms_radius_Å": 1.3, "without_that_electron_it_is_a": "doublet"}, "notes": ["At the neutral's structure, Rh(dmae)2⁻ isn't bound in these calculations, so no vertical affinity is given."]}, "breaking": {"a_threshold_is": "The least energy that an electron has to bring, for two parts at rest in their lowest forms. An ion can appear later than that, since no barrier or rate of breaking is calculated, and attachment happens only at the molecule's resonances, which aren't calculated either. A negative threshold means that the step gives out energy. To break a bond into neutrals or an ion pair, an electron usually has to excite the molecule first, which can take several eV more than the energy given. Only the breaks that are listed were calculated, and another, such as one within a ligand or the loss of H2 or HX, may need less.", "breaks": [{"parts": [{"species": "Rh(dmae)", "name": "(2-dimethylaminoethoxo)rhodium", "spins": {"Rh(dmae)": "singlet", "Rh(dmae)⁺": "doublet", "Rh(dmae)⁻": "quartet"}, "in_ωB97M-V_eV": {"adiabatic ionisation energy": 6.29, "adiabatic electron affinity": 0.33}}, {"species": "dmae", "name": "2-dimethylaminoethoxyl radical", "spins": {"dmae": "doublet", "dmae⁺": "singlet", "dmae⁻": "singlet"}, "in_ωB97M-V_eV": {"adiabatic ionisation energy, to dmae⁺ (rearranged)": 4.69, "adiabatic electron affinity": 1.74}, "notes": ["dmae⁺ has 1 stretched or broken C–H bond (2.31 Å) and 1 new N–H contact at a bonding distance (1.03 Å).", "In the search's def2-SVP, the lowest form with the neutral's bonds is a triplet 3.1 eV higher, which may not be a minimum."]}], "thresholds": [{"bond dissociation energy at 0 K": "Rh(dmae)2 → Rh(dmae) + dmae", "eV": {"ωB97M-V": 4.8, "PBE0-D3(BJ)": 4.67, "r²SCAN-D4": 4.81, "B2GP-PLYP-D3(BJ)": 5.12}, "agreement": "They agree on its sign, and span 0.45 eV (9% of ωB97M-V's).", "of_which_eV": {"zero-point": -0.19, "spin–orbit": -0.03}}, {"dissociative ionisation": "e⁻ + Rh(dmae)2 → Rh(dmae)⁺ + dmae + 2 e⁻", "eV": {"ωB97M-V": 11.09, "PBE0-D3(BJ)": 10.81, "r²SCAN-D4": 10.83, "B2GP-PLYP-D3(BJ)": 11.29}, "agreement": "They agree on its sign, and span 0.48 eV (4% of ωB97M-V's).", "of_which_eV": {"zero-point": -0.14, "spin–orbit": -0.02}, "dissociation_energy_of_Rh(dmae)2⁺_into_these_in_ωB97M-V_eV": 4.61}, {"dissociative ionisation": "e⁻ + Rh(dmae)2 → Rh(dmae) + dmae⁺ (rearranged) + 2 e⁻", "eV": {"ωB97M-V": 9.49, "PBE0-D3(BJ)": 9.56, "r²SCAN-D4": 9.88, "B2GP-PLYP-D3(BJ)": 9.68}, "agreement": "They agree on its sign, and span 0.39 eV (4% of ωB97M-V's).", "of_which_eV": {"zero-point": -0.05, "spin–orbit": -0.03}, "dissociation_energy_of_Rh(dmae)2⁺_into_these_in_ωB97M-V_eV": 3.01}, {"dissociative attachment": "e⁻ + Rh(dmae)2 → Rh(dmae)⁻ + dmae", "eV": {"ωB97M-V": 4.47, "PBE0-D3(BJ)": 4.16, "r²SCAN-D4": 4.21, "B2GP-PLYP-D3(BJ)": 4.66}, "agreement": "They agree on its sign, and span 0.50 eV (11% of ωB97M-V's).", "of_which_eV": {"zero-point": -0.25, "spin–orbit": -0.01}, "dissociation_energy_of_Rh(dmae)2⁻_into_these_in_ωB97M-V_eV": 4.85}, {"dissociative attachment": "e⁻ + Rh(dmae)2 → Rh(dmae) + dmae⁻", "eV": {"ωB97M-V": 3.06, "PBE0-D3(BJ)": 3.1, "r²SCAN-D4": 3.31, "B2GP-PLYP-D3(BJ)": 3.3}, "agreement": "They agree on its sign, and span 0.25 eV (8% of ωB97M-V's).", "of_which_eV": {"zero-point": -0.24, "spin–orbit": -0.03}, "dissociation_energy_of_Rh(dmae)2⁻_into_these_in_ωB97M-V_eV": 3.45}, {"ion pair": "e⁻ + Rh(dmae)2 → Rh(dmae)⁻ + dmae⁺ (rearranged) + e⁻", "eV": {"ωB97M-V": 9.16, "PBE0-D3(BJ)": 9.06, "r²SCAN-D4": 9.28, "B2GP-PLYP-D3(BJ)": 9.22}, "agreement": "They agree on its sign, and span 0.22 eV (2% of ωB97M-V's).", "of_which_eV": {"zero-point": -0.11, "spin–orbit": -0.01}}]}], "notes": ["In ωB97M-V the lowest dissociative ionisation here is e⁻ + Rh(dmae)2 → Rh(dmae) + dmae⁺ (rearranged) + 2 e⁻, at 9.49 eV. It's the lowest in the other methods too.", "Of the thresholds given, the lowest whose ion keeps its own bonds is e⁻ + Rh(dmae)2 → Rh(dmae)⁺ + dmae + 2 e⁻, at 11.09 eV.", "In ωB97M-V the lowest dissociative attachment here is e⁻ + Rh(dmae)2 → Rh(dmae) + dmae⁻, at 3.06 eV. It's the lowest in the other methods too."]}, "structures": [{"species": "Rh(dmae)2", "spin": "doublet", "⟨S²⟩_in_ωB97M-V": 0.75, "spins_relaxed": ["doublet", "quartet"], "starts_relaxed": {"by the learned potential": 38, "by DFT": 4}, "in_ωB97X-D3(BJ)": {"parts": [{"part": "Rh", "count": 1, "Hirshfeld_charge_e": 0.29, "Hirshfeld_spin": 0.79}, {"part": "dmae", "count": 2, "distances_Å": {"Rh–O": 1.951, "Rh–N": 2.092}, "Hirshfeld_charge_e": -0.14, "Hirshfeld_spin": 0.11}], "angles_degrees": {"N–Rh–N": [179], "N–Rh–O": [85, 95], "O–Rh–O": [177]}, "zero_point_energy_eV": 7.995, "atoms_Å": "Rh 0.000 0.000 0.000; O 0.423 -0.195 -1.895; C -0.657 0.128 -2.724; C -1.977 -0.178 -2.022; N -1.951 0.386 -0.648; C -2.956 -0.252 0.216; C -2.171 1.842 -0.657; H -0.626 1.198 -3.022; H -0.620 -0.454 -3.667; H -2.072 -1.269 -1.915; H -2.857 0.198 -2.580; H -2.790 -1.337 0.223; H -2.827 0.124 1.240; H -3.979 -0.038 -0.146; H -2.056 2.221 0.367; H -1.425 2.328 -1.297; H -3.185 2.082 -1.031; O -0.398 0.308 1.885; C 0.745 0.279 2.691; C 1.792 -0.657 2.094; N 1.956 -0.361 0.647; C 2.761 0.853 0.432; C 2.575 -1.488 -0.068; H 0.501 -0.077 3.711; H 1.174 1.297 2.813; H 2.767 -0.599 2.615; H 1.420 -1.690 2.165; H 2.779 1.076 -0.643; H 2.305 1.701 0.958; H 3.795 0.707 0.799; H 2.580 -1.261 -1.142; H 3.606 -1.663 0.292; H 1.973 -2.392 0.093"}}, {"species": "Rh(dmae)2⁺", "spin": "singlet", "spins_relaxed": ["singlet", "triplet", "quintet"], "electronic_energies_of_other_low_spins_over_this_one_eV": {"triplet": {"ωB97M-V": 0.15, "PBE0-D3(BJ)": 0.03, "r²SCAN-D4": 0.06, "B2GP-PLYP-D3(BJ)": 0.27}}, "starts_relaxed": {"by the learned potential": 48, "by DFT": 5}, "in_ωB97X-D3(BJ)": {"parts": [{"part": "Rh", "count": 1, "Hirshfeld_charge_e": 0.52}, {"part": "dmae", "count": 2, "distances_Å": {"Rh–O": 1.837, "Rh–N": 2.093}, "Hirshfeld_charge_e": 0.24}], "angles_degrees": {"N–Rh–N": [176], "N–Rh–O": [86, 93], "O–Rh–O": [146]}, "zero_point_energy_eV": 8.06, "atoms_Å": "Rh 0.000 0.000 0.000; O 0.496 0.289 -1.745; C -0.539 0.787 -2.591; C -1.870 0.241 -2.109; N -1.949 0.430 -0.631; C -2.953 -0.477 -0.034; C -2.296 1.831 -0.294; H -0.508 1.889 -2.592; H -0.323 0.450 -3.618; H -1.908 -0.841 -2.304; H -2.731 0.717 -2.607; H -2.692 -1.519 -0.261; H -2.958 -0.334 1.055; H -3.956 -0.258 -0.435; H -2.272 1.952 0.795; H -1.566 2.517 -0.739; H -3.302 2.071 -0.675; O -0.275 0.744 1.657; C 0.902 0.908 2.446; C 1.878 -0.202 2.105; N 1.976 -0.305 0.620; C 2.851 0.759 0.072; C 2.502 -1.626 0.213; H 0.604 0.861 3.505; H 1.321 1.912 2.265; H 2.875 -0.044 2.549; H 1.480 -1.158 2.475; H 2.841 0.701 -1.022; H 2.479 1.745 0.374; H 3.880 0.627 0.445; H 2.527 -1.676 -0.884; H 3.521 -1.772 0.608; H 1.847 -2.419 0.598"}}, {"species": "Rh(dmae)2⁻", "spin": "singlet", "spins_relaxed": ["singlet", "triplet"], "starts_relaxed": {"by the learned potential": 28, "by DFT": 3}, "in_ωB97X-D3(BJ)": {"parts": [{"part": "Rh", "count": 1, "Hirshfeld_charge_e": 0.07}, {"part": "dmae", "count": 2, "distances_Å": {"Rh–O": 2.092, "Rh–N": 2.099}, "Hirshfeld_charge_e": -0.53}], "angles_degrees": {"N–Rh–N": [179], "N–Rh–O": [85, 95], "O–Rh–O": [180]}, "zero_point_energy_eV": 7.865, "atoms_Å": "Rh 0.000 0.000 0.000; O 0.447 -0.283 -2.024; C -0.585 0.263 -2.742; C -1.943 -0.048 -2.093; N -1.946 0.392 -0.681; C -2.922 -0.338 0.129; C -2.190 1.831 -0.555; H -0.504 1.378 -2.857; H -0.636 -0.131 -3.790; H -2.068 -1.141 -2.088; H -2.797 0.406 -2.646; H -2.731 -1.415 0.034; H -2.774 -0.059 1.182; H -3.965 -0.113 -0.191; H -2.064 2.114 0.499; H -1.454 2.382 -1.153; H -3.217 2.093 -0.900; O -0.448 0.279 2.024; C 0.745 0.444 2.680; C 1.816 -0.516 2.142; N 1.953 -0.359 0.677; C 2.778 0.800 0.325; C 2.499 -1.556 0.036; H 0.661 0.244 3.780; H 1.149 1.490 2.607; H 2.802 -0.384 2.643; H 1.465 -1.543 2.321; H 2.745 0.930 -0.765; H 2.365 1.701 0.795; H 3.831 0.656 0.660; H 2.444 -1.419 -1.054; H 3.550 -1.742 0.352; H 1.875 -2.420 0.301"}}], "notes_on_the_results": {"doubts": ["The triplet of Rh(dmae) lies too close to its singlet to be sure of its spin.", "In ωB97M-V, Rh(dmae) is a mixture of spins (⟨S²⟩ is 0.29, against 0.00 for a pure singlet), and no energy is corrected for that.", "The doublet of Rh(dmae)⁻ lies too close to its quartet to be sure of its spin."]}, "run_times": ["search over shapes, conformers and spins, with the learned potential OrbMol-v2, 2 runs (17 to 33 atoms): 44 to 154 s each on 4 vCPUs (AMD EPYC).", "ωB97X-D3(BJ) relaxations of a neutral species, with its vibrations, and its single points in four functionals and with spin–orbit coupling, and its ions at that structure, its Hartree–Fock orbitals and its dipole in small fields, in PySCF (33 atoms): 4,481 s on 16 vCPUs (AMD EPYC).", "search over the ions' shapes, conformers and spins, with the learned potential OrbMol-v2, 3 runs (16 to 33 atoms): 53 to 316 s each on 4 vCPUs (AMD EPYC).", "ωB97X-D3(BJ) relaxations of a cation, with its vibrations, and its single points in four functionals and with spin–orbit coupling, in PySCF (33 atoms): 6,442 s on 16 vCPUs (AMD EPYC).", "ωB97X-D3(BJ) relaxations of an anion, with its vibrations, and its single points in four functionals and with spin–orbit coupling, in PySCF (33 atoms): 5,394 s on 16 vCPUs (AMD EPYC).", "ωB97X-D3(BJ) relaxations of a neutral species, with its vibrations, and its single points in four functionals and with spin–orbit coupling, and its ions at that structure, its Hartree–Fock orbitals and its dipole in small fields, in PySCF, 2 runs (16 to 17 atoms): 694 to 2,050 s each on 8 vCPUs (AMD EPYC).", "ωB97X-D3(BJ) relaxations of a cation, with its vibrations, and its single points in four functionals and with spin–orbit coupling, in PySCF, 2 runs (16 to 17 atoms): 469 to 907 s each on 8 vCPUs (AMD EPYC, Intel Xeon).", "ωB97X-D3(BJ) relaxations of an anion, with its vibrations, and its single points in four functionals and with spin–orbit coupling, in PySCF, 2 runs (16 to 17 atoms): 386 to 2,490 s each on 8 vCPUs (AMD EPYC).", "ωB97X-D3(BJ) relaxations of a cation, with a single point in ωB97M-V, in PySCF (16 atoms): 28 s on 4 vCPUs (AMD EPYC)."]}